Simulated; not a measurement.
{"formula": "BaMnO3", "space_group": "P6_3/mmc", "property": "orbital make-up of the electronic states", "method": {"name": "r²SCAN+U (U = 1.7 eV on Mn), with Löwdin's projections of the states", "program": "our DFT code", "known_error": "In our tests on eleven compounds of Cr to Ni, VASP's U, which acts on other orbitals than our DFT code's, gave the d states 1 to 9 points more of the valence edge, in one made the lowest empty state another band's, and moved the d states' centre up by up to 0.4 eV and the anion's p down by up to 0.6 in the five where those were compared, while another choice of orbitals often changes a share by 10 to 60% of itself."}, "notes": ["Our DFT code projects the states on free atoms' orbitals, made orthogonal by Löwdin's method, and our own script averages over energy, so counts and shares are approximate.", "A shell's centre is the mean energy of the middle 80% of its filled states, over all its element's atoms, and its marks are the means around their 10% and 90% points. Its count includes its share of the bonds, so a formally empty shell has one too.", "What a shell has below the lowest energy that is counted, as in the 2s bands of N, O and F, is left out, so its count can be short.", "Energies are from the valence-band top, and states are counted down to −12 eV, or −17 for Ba 5p. A shell may have gaps between its marks, so its centre is a mean and needn't be a level. Weight in a distant band can pull a mark far out, and the centre too.", "The U lowers the filled states of the shell that it acts on and raises the empty ones, so these figures depend on its size.", "The shares of the highest filled and the lowest empty state are means over any states that are degenerate with them. Those within 0.3 eV can differ, since a flatter band nearby can outweigh that state.", "The rest of the states lies in shells that aren't named, such as most elements' outer s, or in no orbital, as between the atoms. Most metals' empty p shells aren't projected on, so their neighbours' counts and shares take in part of that weight.", "The empty d shell of Ba is projected on for the shares, and not for the counts.", "The d shell of Ba is wide enough to take in part of the neighbours' states, so its weight in the filled states can be too high.", "These states are calculated without spin–orbit coupling, which would split Ba 5p.", "The remaining notes are on the crystal's structure and ground state.", "In our tests on oxides, the gap in r²SCAN with a U missed measured ones by 0.5 eV on average, and was about as often too wide as too narrow.", "r²SCAN+U can choose the wrong magnetic order, or give one to a crystal that really has none."], "values": {"filled_shells": {"Ba 5p": {"electrons_per_atom": 5.9, "centre_eV": -10.42, "lower_mark_eV": -11.0, "upper_mark_eV": -9.2}, "Mn 3d": {"electrons_per_atom": 4.8, "centre_eV": -3.64, "lower_mark_eV": -5.3, "upper_mark_eV": -1.0}, "O 2p": {"electrons_per_atom": 5.1, "centre_eV": -2.18, "lower_mark_eV": -4.6, "upper_mark_eV": -0.4}}, "shares_within_0.3_eV_of_the_valence_band_top_percent": {"O 2p": 87, "Mn 3d": 9, "Ba 5d": 2, "the rest": 2}, "shares_within_0.3_eV_of_the_conduction_band_bottom_percent": {"Mn 3d": 58, "O 2p": 33, "Ba 5d": 3, "the rest": 6}, "shares_of_the_highest_filled_state_percent": {"O 2p": 99, "the rest": 1}, "shares_of_the_lowest_empty_state_percent": {"Mn 3d": 60, "O 2p": 28, "Ba 5d": 3, "the rest": 8}}, "structure": {"cell": {"a": 5.682, "c": 18.809}, "sites": [["Ba", "2a", 0, 0, 0], ["Ba", "2b", 0, 0, 0.25], ["Ba", "4f", "1/3", "2/3", 0.1278], ["Mn", "4f", "1/3", "2/3", 0.5531], ["Mn", "4f", "1/3", "2/3", 0.6849], ["O", "6g", 0.5, 0, 0], ["O", "6h", 0.5178, 0.0356, 0.25], ["O", "12k", 0.1866, 0.3732, 0.6205]], "relaxed_in": "r²SCAN+U (U = 1.7 eV on Mn)", "starting_structure": "a measured one from the Crystallography Open Database"}, "ground_state": {"method": "r²SCAN+U", "program": "our DFT code", "energy_above_hull_meV_per_atom": 0, "magnetic_order": "antiferromagnetic"}, "notes_on_the_results": {"notes": ["The highest energy at which Ba 5p holds most of the states is −10.02 eV, and the next band begins 4.15 eV above that."]}, "run_times": {"this_property": ["Our DFT code, r²SCAN+U single point with density of states, 2 runs (40 atoms, 75 k-points, 363-point k-mesh for the density of states, spin-polarised): 2.8 to 3.3 min each on 16 vCPUs (AMD EPYC).", "Of these, the runs added for the analysis of the shells (methods run: r²SCAN+U) used 45 vCPU-minutes.", "Of these, the runs added for the analysis of the band edges (methods run: r²SCAN+U) used 53 vCPU-minutes.", "A calculation may also rest on runs that weren't added for it."]}}